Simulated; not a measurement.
{"formula": "In2Ge2O7", "space_group": "Fd-3m", "property": "pair of antisites", "of": {"defect": "Ge and In on each other's sites", "charge": 0}, "method": {"name": "r²SCAN supercell, relaxed in a fixed cell", "program": "dft", "known_error": "It wasn't checked against measurement; in seven tests a larger cell changed it by up to 0.34 eV, and may change it by more where the two atoms aren't neighbours or leave their sites."}, "notes": ["Two nearby atoms of unlike elements, from among Ge and In, were exchanged in a supercell of 132 atoms that repeats every 11.9 Å, and all atoms were relaxed in the fixed cell.", "Only the neutral defect was calculated, though in a crystal with a gap a charged one may cost less.", "The remaining notes are on the crystal's structure and ground state.", "The gap of an oxide of Zn, Cd, In or tetravalent Sn in r²SCAN is often half the real one."], "values": {"energy_to_exchange_two_nearby_atoms_eV": 3.37}, "structure": {"origin_choice": 2, "cell": {"a": 9.738}, "sites": [["In", "16c", 0, 0, 0], ["Ge", "16d", 0.5, 0.5, 0.5], ["O", "8a", 0.125, 0.125, 0.125], ["O", "48f", 0.4214, 0.125, 0.125]], "relaxed_in": "r²SCAN", "starting_structure": "a calculated one from the Materials Project"}, "ground_state": {"method": "r²SCAN", "program": "dft", "energy_above_hull_meV_per_atom": 0, "magnetic_order": "none"}, "notes_on_the_results": {"notes": ["The pair is Ge–In (3.44 Å), whose exchange takes 3.37 eV.", "The mean distance to the atoms that were nearest to each site goes from 1.88 to 2.10 Å with In on Ge's site (6 O) and from 2.11 to 1.87 Å with Ge on In's site (2 O). The distances that shorten by 0.4 Å or more, to under 3.6 Å, are 2 Ge–O from 2.40 to 1.85 Å, 1 Ge–O from 2.40 to 1.95 Å, 1 Ge–Ge from 3.44 to 2.97 Å, 1 In–O from 3.63 to 3.23 Å, 1 Ge–O from 3.92 to 3.34 Å, 1 Ge–O from 3.92 to 3.48 Å and 3 more, which may include new bonds. One Ge atom moves by 0.7 Å.", "The crystal's gap in r²SCAN is 2.07 eV, and the swap leaves no level deep in it, and no free electrons or holes.", "A learned potential (PET-OMat) gave DFT its first guess, and found no other low minimum by pushing the atoms around this pair, leaving aside any in which it goes back."]}, "run_times": {"this_property": ["The learned potential PET-OMat, relaxations of a supercell with an antisite pair (132 atoms, 1 defect position): 83 s on 16 vCPUs (Intel Xeon).", "r²SCAN relaxation in a fixed cell, 2 runs (132 atoms, 5 k-points, 5 steps): 58 to 64 s each on 16 vCPUs (AMD EPYC).", "r²SCAN single point, 3 runs (132 atoms): from 70 s (5 k-points, spin-polarised) to 2.8 min (18 k-points) on 16 vCPUs (AMD EPYC), summing to 5.2 min.", "r²SCAN single point, 2 runs (22 atoms): 12 s (30 k-points) and 28 s (108 k-points) on 4 vCPUs (AMD EPYC).", "Together these used 2.3 vCPU-hours.", "Its runs, timed or not, include those on the perfect crystal."]}}